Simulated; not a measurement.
{"formula": "Nb2Pt9Zn", "space_group": "P4/mmm", "property": "orbital make-up of the electronic states", "method": {"name": "r²SCAN, with Löwdin's projections of the states", "program": "our DFT code", "known_error": "In our tests on 61 crystals, our DFT code and VASP agreed within 0.05 eV on a centre and 1 point on a share nine times in ten, but another choice of orbitals often changes a share by 10 to 60% of itself, and typically moves a centre by 0.1 eV, or by 0.3 for an early metal's d and 0.7 for a metal's p."}, "notes": ["Our DFT code projects the states on free atoms' orbitals, made orthogonal by Löwdin's method, and our own script averages over energy, so counts and shares are approximate.", "A shell's centre is the mean energy of the middle 80% of its filled states, over all its element's atoms, and its marks are the means around their 10% and 90% points. Its count includes its share of the bonds, so a formally empty shell has one too.", "In our tests against measurement (in arXiv:1505.05245 and arXiv:2007.11150), r²SCAN put the d states of Zn and Cd 1.6 to 3.2 eV too high.", "Energies are from the Fermi level, and states are counted down to −12 eV, or −17 for Nb 4d and Zn 3d. A shell may have gaps between its marks, so its centre is a mean and needn't be a level. Weight in a distant band can pull a mark far out, and the centre too.", "Densities of states are of both spins, and are converged to about 5%, except beside narrow peaks and in dips. Those at the Fermi level are averaged over about 0.1 eV, so beside a steep edge they take in its tail.", "The rest of the states lies in shells that aren't named, such as most elements' outer s, or in no orbital, as between the atoms. Most metals' empty p shells aren't projected on, so their neighbours' counts and shares take in part of that weight.", "These states are calculated without spin–orbit coupling, which would split Pt 5d."], "values": {"filled_shells": {"Nb 4d": {"electrons_per_atom": 4.0, "centre_eV": -4.33, "lower_mark_eV": -7.1, "upper_mark_eV": -1.4}, "Pt 5d": {"electrons_per_atom": 9.0, "centre_eV": -4.07, "lower_mark_eV": -6.6, "upper_mark_eV": -1.5}, "Zn 3d": {"electrons_per_atom": 10.0, "centre_eV": -7.56, "lower_mark_eV": -7.9, "upper_mark_eV": -6.4}}, "states_at_the_fermi_level_per_eV_per_atom": 0.21, "mean_states_per_eV_per_atom_in_ranges_from_the_fermi_level": {"−1.5 to 0 eV": 0.53, "−0.3 to 0 eV": 0.2, "0 to 0.3 eV": 0.52, "0 to 1.5 eV": 0.92}, "shares_at_the_fermi_level_percent": {"Pt 5d": 54, "Nb 4d": 36, "the rest": 10}, "states_at_the_fermi_level_per_eV_per_atom_of_its_element": {"Nb 4d": 0.45, "Pt 5d": 0.15, "Zn 3d": 0.001}}, "structure": {"cell": {"a": 3.96, "c": 11.788}, "sites": [["Nb", "2g", 0, 0, 0.3248], ["Pt", "1c", 0.5, 0.5, 0], ["Pt", "2e", 0, 0.5, 0.5], ["Pt", "2h", 0.5, 0.5, 0.3343], ["Pt", "4i", 0, 0.5, 0.1683], ["Zn", "1a", 0, 0, 0]], "relaxed_in": "r²SCAN", "starting_structure": "a calculated one from the Alexandria database"}, "ground_state": {"method": "r²SCAN", "program": "our DFT code", "energy_above_hull_meV_per_atom": 23, "magnetic_order": "none"}, "notes_on_the_results": {"notes": ["Within 1.5 eV of the Fermi level the density of states, per eV and atom and averaged over about 0.1 eV, is highest (1.37) at +0.50 eV. It stays above half of that from +0.23 to +1.48 eV. Within 1.5 eV of the Fermi level it is lowest (0.18) at −0.10 eV."]}, "run_times": {"this_property": ["Our DFT code, r²SCAN single point with density of states (12 atoms, 243 k-points, 1,734-point k-mesh for the density of states): 24 s on 16 vCPUs (AMD EPYC)."]}}